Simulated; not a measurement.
{"formula": "CrSe2", "space_group": "P-3m1", "property": "shifts of the vibrations at Γ with pressure", "method": {"name": "harmonic modes at Γ, from force constants by displacements in r²SCAN+rVV10, in cells with 2% less and more volume, with the shape and atoms relaxed, in the same magnetic order", "program": "The DFT code, with our own scripts for the modes and their slopes", "known_error": "In our only test on a metal, Sb, the slope was nearly twice the measured one, while in 14 insulators without moments, half of 62 measured slopes, all under 10 cm⁻¹ per GPa, were met within 0.4."}, "notes": ["A Grüneisen parameter is −d ln ν/d ln V, and a slope is that times the frequency over the bulk modulus, both at zero pressure and 0 K.", "In our tests, two codes' Grüneisen parameters differed by up to 0.15 for lines above 170 cm⁻¹, and mostly by up to 0.4 for those from 90 to 150, and none under 90 was compared. For a line near 90 cm⁻¹ that pressure softens fast, they were −5.9 and −4.4.", "In our tests on 20 non-magnetic metals in r²SCAN, 1.5 times the k-points along each axis changed the highest line's Grüneisen parameter by 3% or less in 18, and by 10 and 14% in the other two.", "The k-points can move a metal's low modes far: in our tests a denser mesh raised one by half in one metal, and made a large imaginary one real in another.", "The remaining notes are on the crystal's structure and ground state.", "Without a U, r²SCAN+rVV10 can turn an insulating sulfide or selenide with moments into a metal, as r²SCAN did GaV₄S₈ in our tests, though most such metals had no gap in HSE06 either.", "r²SCAN+rVV10 can give a metal moments that are too large, or that the real one lacks, and can choose the wrong order.", "r²SCAN's large moments on Cr made several metals' volumes over 5% too large in our tests."], "caution": "Some of these results are doubtful; see the notes after them.", "values": {"highest_mode_slope_cm-1_per_GPa": 6.2, "highest_mode_gruneisen_parameter": 1.11, "least_gruneisen_parameter_of_modes_from_50_cm-1": 0.7, "modes": [{"frequency_cm-1": 146, "symmetry": "Eg", "allowed_in": "Raman", "gruneisen_parameter": 0.7, "slope_cm-1_per_GPa": 2.3, "kinetic_energy_and_motion": "Se 100%"}, {"frequency_cm-1": 194, "symmetry": "A1g", "allowed_in": "Raman", "gruneisen_parameter": 1.17, "slope_cm-1_per_GPa": 4.9, "kinetic_energy_and_motion": "Se 100%"}, {"frequency_cm-1": 215, "symmetry": "Eu", "allowed_in": "infrared", "gruneisen_parameter": 1.15, "slope_cm-1_per_GPa": 5.3, "kinetic_energy_and_motion": "Cr 75%, Se 25%; stretches Cr–Se"}, {"frequency_cm-1": 261, "symmetry": "A2u", "allowed_in": "infrared", "gruneisen_parameter": 1.11, "slope_cm-1_per_GPa": 6.2, "kinetic_energy_and_motion": "Cr 75%, Se 25%; stretches Cr–Se"}], "bulk_modulus_GPa": 46, "percent_change_of_axes_for_1_percent_of_volume": {"a": 0.19, "c": 0.61}}, "structure": {"cell": {"a": 3.516, "c": 5.675}, "sites": [["Cr", "1a", 0, 0, 0], ["Se", "2d", "1/3", "2/3", 0.2527]], "relaxed_in": "r²SCAN+rVV10", "starting_structure": "a calculated one from the Materials Project"}, "ground_state": {"method": "r²SCAN+rVV10", "program": "dft", "energy_above_hull_meV_per_atom": 43, "magnetic_order": "ferromagnetic"}, "notes_on_the_results": {"notes": ["If it's really a metal, free electrons largely hide the infrared lines.", "A separate calculation of its harmonic spectrum, by frozen waves, found no imaginary mode at its own wavevectors."]}, "run_times": {"this_property": ["r²SCAN+rVV10 relaxation in a fixed cell, 5 runs (3 atoms, 3,600 k-points, spin-polarised): from 9 s (1 step) to 16 s (3 steps) on 16 vCPUs (AMD EPYC), summing to 64 s.", "r²SCAN+rVV10 finite-difference Γ-point phonons with their ground state, 3 runs (3 atoms, 3,600 k-points, spin-polarised): 2.5 to 4.0 min each on 16 vCPUs (Intel Xeon), summing to 10 min.", "Together these used 2.9 vCPU-hours."]}}